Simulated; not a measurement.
{"formula": "LiSrAlF6", "space_group": "P-31c", "property": "Seebeck coefficient against doping and temperature", "of": {"carriers": "holes"}, "method": {"name": "Boltzmann equation at a constant relaxation time, on HSE06's bands with spin–orbit coupling, as our own script fitted them to its levels and r²SCAN's", "program": "The DFT code and BoltzTraP2 26.3.1", "known_error": "In our only tests with gaps over 1 eV in r²SCAN, on three oxides and TiCoSb, whose gaps reach 2.2 eV, it fell short of all 14 measured coefficients, typically by a third. Our checks add no k-points between the lines that a note describes, so a value can occasionally be off by several times what they show, above all where many bands cross near an edge, as in a supercell."}, "notes": ["Each mass is that of one parabolic band with as many holes and the same conductivity or Seebeck coefficient.", "The values without an axis are for grains of all orientations side by side.", "While one sign of carrier conducts, the coefficient depends on how the relaxation time changes with energy, and not on its length. The second set of values has scattering in proportion to the density of states, which in doped crystals missed measurements by more, nearly always falling short, and sometimes had the wrong sign.", "Doping only moves the Fermi level in the static crystal's bands, which is crude at 10²¹ per cm³. Phonon drag and polarons are left out, and whether the crystal can be so doped or so heated isn't calculated.", "The remaining notes are on the crystal's structure and ground state.", "The gap of a halide in r²SCAN is typically 25 to 35% too narrow, by our tests."], "caution": "Some of these results are doubtful; see the notes after them.", "structure": {"cell": {"a": 5.06, "c": 10.295}, "sites": [["Li", "2c", "1/3", "2/3", 0.25], ["Sr", "2b", 0, 0, 0], ["Al", "2d", "2/3", "1/3", 0.25], ["F", "12i", 0.029, 0.3862, 0.6491]], "relaxed_in": "r²SCAN", "starting_structure": "a calculated one from the Materials Project"}, "values": {"net_doping_per_cm3": [1e+18, 1e+19, 1e+20, 1e+21], "seebeck_coefficient_microvolt_per_K": {"300 K": [864, 666, 468, 272], "600 K": [935, 737, 538, 340], "900 K": [967, 769, 570, 372]}, "seebeck_coefficient_with_scattering_by_density_of_states_microvolt_per_K": {"300 K": [825, 627, 429, 236], "600 K": [944, 746, 548, 352], "900 K": [997, 799, 600, 403]}, "seebeck_coefficient_by_axis_microvolt_per_K": {"a": {"300 K": [864, 665, 467, 273], "600 K": [947, 749, 550, 353], "900 K": [983, 785, 586, 388]}, "c": {"300 K": [null, null, null, null], "600 K": [null, null, null, null], "900 K": [null, null, null, null]}}, "conductivity_over_relaxation_time_1e18_per_ohm_m_s": {"300 K": [0.00099, 0.0099, 0.098, 0.92], "600 K": [0.00062, 0.0062, 0.062, 0.61], "900 K": [0.00052, 0.0052, 0.051, 0.51]}, "conductivity_over_relaxation_time_by_axis_1e18_per_ohm_m_s": {"a": {"300 K": [0.00086, 0.0086, 0.085, 0.8], "600 K": [0.00057, 0.0057, 0.057, 0.56], "900 K": [0.0005, 0.005, 0.05, 0.5]}, "c": {"300 K": [null, null, null, null], "600 K": [null, null, null, null], "900 K": [null, null, null, null]}}, "fermi_level_below_the_valence_band_top_eV": {"300 K": [-0.21, -0.16, -0.1, -0.03], "600 K": [-0.48, -0.36, -0.24, -0.12], "900 K": [-0.75, -0.57, -0.39, -0.21]}, "conductivity_mass_in_electron_masses": {"300 K": [29, 29, 29, 31], "600 K": [45, 45, 45, 46], "900 K": [55, 55, 55, 55]}, "seebeck_mass_in_electron_masses": {"300 K": [18, 18, 18, 17], "600 K": [15, 15, 15, 15], "900 K": [13, 13, 13, 13]}, "highest_power_factor_over_relaxation_time_1e10_W_per_m_K2_s": {"300 K": 6.8, "600 K": 7.0, "900 K": 7.0}, "doping_at_that_power_factor_per_cm3": {"300 K": 1e+21, "600 K": 1e+21, "900 K": 1e+21}, "seebeck_coefficient_at_that_power_factor_microvolt_per_K": {"300 K": 272, "600 K": 340, "900 K": 372}, "gap_of_these_bands_eV": 9.75}, "ground_state": {"method": "r²SCAN", "program": "dft", "energy_above_hull_meV_per_atom": 0, "magnetic_order": "none"}, "notes_on_the_results": {"notes": ["The holes are so heavy that they may hop rather than move in bands, which the calculation assumes.", "The bands are r²SCAN's, corrected by a fit to HSE06's own levels at 38 k-points. Near the edges the fit misses a point that is left out of it by about 1 meV, on average.", "The bands have a gap of 9.75 eV, against a gap of 8.36 eV in r²SCAN with spin–orbit coupling.", "Within 0.3 eV of their top, the valence bands have maxima at a point near k = (0.21, 0.21, 0.39) (6 valleys), at L (one valley, 0.04 eV lower), at M (one valley, 0.06 eV lower), at a point near k = (0.67, −0.33, 0.47) (2 valleys, 0.10 eV lower) and further off at other points. Here k is in the reciprocal axes of the conventional cell. Valleys with a barrier of under 15 meV between them count as one. Where two bands cross, the interpolation can make the crossing look like a valley.", "The sums count the calculated bands' states within 1.2 eV of the band edges, with BoltzTraP2's limit on the Fermi function's argument (fd._FD_XMAX) set to 60. For the second set, our script finds the mean squared velocity at each energy in bins of 0.005 meV, on up to eight randomly shifted k-meshes.", "BoltzTraP2 interpolated the bands from 175 k-points that symmetry leaves distinct, and misses further points near the edges by about 1 meV. The crystal's lattice planes lie up to 10.3 Å apart, so each k-point near a band edge was put on a line of 16 across the zone, at right angles to those planes. As a check, the sums were repeated with lines of half as many, and with a Fourier series that is smoother from one line to the next, each time with other random shifts. That changes the given tables of Seebeck coefficients and conductivities by 5% or less, with a coefficient's size taken as at least 86 μV/K and at most 500. Any that it changes by over 5%, or doesn't give, is null, as is an axis's coefficient wherever its conductivity is. So is any mass or power factor that rests on one, or itself changes by over 10%, or whose best doping isn't settled.", "The highest power factor is sought among the dopings of 10¹⁷ to 10²¹ per cm³ that give the coefficient the carriers' own sign, and leave the Fermi level within 0.5 eV of the gap. At 300, 600 and 900 K it is still rising at one of those limits."]}, "run_times": {"this_property": ["r²SCAN+SOC single point with band energies, 3 runs (18 atoms, 48 k-points): from 5 s (bands at 8 k-points) to 19 s (bands at 35 k-points) on 16 vCPUs, summing to 36 s.", "Gaussian-process model of a hybrid's correction to the bands, 3 runs: 1 to 2 s each on 4 vCPUs (Intel Xeon), summing to 4 s.", "HSE06+SOC single point with band energies, 3 runs (18 atoms, 32 k-points, light settings): from 67 s (bands at 9 k-points) to 96 s (bands at 12 k-points) on 16 vCPUs (AMD EPYC), summing to 4.3 min.", "r²SCAN+SOC single point with band energies (18 atoms, 48 k-points, bands at 130 k-points): 2.2 min on 16 vCPUs (Intel Xeon).", "BoltzTraP2, band interpolation and Boltzmann transport, 3 runs (18 atoms, 22 bands): from 41 s (91 irreducible k-points) to 53 s (175 irreducible k-points) on 4 vCPUs (AMD EPYC), summing to 2.4 min.", "BoltzTraP2, band interpolation and search for valleys (18 atoms, 22 bands, 51 irreducible k-points): 2 s on 4 vCPUs (AMD EPYC).", "Together these used 2.1 vCPU-hours."]}}